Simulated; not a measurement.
{"material": "ZrO2 with Ge on 6.25% of the cation sites, as a (111) film at -2% biaxial strain", "series": ["Fluorite oxides with 2 Ge on cation sites, in a cell of 32 formula units, as a (111) film at -2% strain: the host changes", "ZrO2 with 2 X on cation sites, in a cell of 32 formula units, as a (111) film at -2% strain: the element X changes", "ZrO2 with 2 Ge on cation sites, in a cell of 32 formula units, as a (111) film: the strain changes", "ZrO2 with n Ge on cation sites, in a cell of 32 formula units, as a (111) film at -2% strain: the number n changes"], "method": "Plane-wave PAW DFT in our DFT code, with static nuclei, in a neutral periodic cell of 32 formula units, Zr30Ge2O64. Structures were searched with the learned potential PET-MAD, which also proposed the steps, and relaxed on r²SCAN+rVV10's forces at the k-point (¼, ¼, ¼). Values in r²SCAN, PBEsol and LDA are each relaxed again in that functional, on its own lattice, and HSE06's are single points on the r²SCAN+rVV10 structures. Energies, gaps and charges are taken on four k-points that include Γ, after a search for lower electronic states, which also tries spin in the main method, and in the others if the gap is narrow. A gap is between the last filled and the first empty level there, a defect's included. The smooth cutoff is centred at 570 eV, or 510 eV in HSE06. The film is a bulk cell with no surfaces, whose plane is held at this strain from the same composition's stress-free polar phase (positive is tensile). It can stretch and shear out of that plane. The polar phase's long axis is a, its polar and spacer layers alternate along b, and its polar axis is c. Space groups are those of the pure oxides. The starting state was tested for a plateau by relaxing its atoms further, towards 0.001 eV/Å, and then its cell if they moved, and any fall of over 0.5 meV per formula unit was kept. The reversed states and any minimum on a route weren't tested so. The cations are in one fixed quasi-random arrangement. Coordinations are Hoppe's effective ones, with their weighted bond lengths. The dopants' and vacancies' sites aren't searched again in the reversed state, so it can differ in energy. Uniform reversal is a climbing elastic band on which the rows of anions along c are held in step, as is the ions' net shift along a and b. The atoms are otherwise free. A barrier is its top over the starting state. That top wasn't tested for a second unstable direction, so a lower way may lie beside it. The polarisation is half the charge that a reversal moves along c, by Berry phases. Those phases, and the images' and the reversed state's energies, are at (¼, ¼, ¼). The steepest slope is the field along c at which the band's own path would run downhill throughout. Nothing is relaxed in a field, so it only estimates the intrinsic coercive field. Real films switch by nuclei and moving walls, at lower fields. The free path holds no atoms, and its barrier depends on the cell's size. It was searched with PET-MAD, on which its way between the saddles rests. The other methods have only the saddle that is highest in the main one.", "known_errors": ["The checks against measurements give mean differences, for r²SCAN+rVV10 unless another method is named. Our marks were set beforehand. A value's is in brackets, and changes between compositions or stresses have to be within 50% of their size, with 80% going the right way.", "The polarisation by the tetragonal route, against spontaneous ones inferred from Y-doped HfO2 films: 12% off on 3 values (mark 20%). This met our marks.", "That polarisation, against √3 times the remanent one of (111) HfO2 films with Ce, Y or Zr: 2.1 times as large on 5 values (mark 20%); the changes are 46% off; 2 of 2 go the right way. This missed our marks. A remanent value counts only the part of a film that is polar and switches.", "The steepest slope of a uniform reversal's energy against its polarisation, on the route where it's least, against the coercive fields along c of (111) HfO2 films with Ce, Y or Zr: 7.7 times as large on 5 values (mark 50%). This missed our marks. Films switch by nuclei and moving walls.", "Barriers have no measured values. Other dopants weren't checked, nor the effects of vacancies or strain.", "VASP's r²SCAN+rVV10 differs by 4% on 22 barriers (of 74 meV per formula unit on average).", "In undoped crystals, on 24 barriers (of 106 meV per formula unit on average), the differences from the RPA are 5% for r²SCAN+rVV10, 7% for r²SCAN, 5% for PBEsol, 9% for LDA and 12% for HSE06.", "The free path is searched twice, the second time harder, and the lower sound one is kept. ", "Our DFT code warns that the Berry phases' mesh is coarse, but 2×2×4 k-points changed 15 polarisations by 0.3% at most.", "Another quasi-random arrangement of the dopants changed 48 uniform barriers by 11% on average, and 37 meV per formula unit at most."], "doubts": ["Some of these results are doubtful; see the notes after them."], "starting_state": {"r²SCAN+rVV10": {"a_b_c_A": [5.262, 5.004, 5.037], "angles_deg": [88.5, 88.4, 88.5], "volume_per_cation_site_A3": 33.12, "by_element": {"Ge": {"coordination": 5.4, "bond_A": 1.894, "bader_charge_e": 2.53}, "Zr": {"coordination": 6.5, "bond_A": 2.122, "bader_charge_e": 2.69}, "O": {"coordination": 3.2, "bond_A": 2.102, "bader_charge_e": -1.34}}, "mean_anion_shifts_from_fluorite_A": {"tetragonal_along_a": 0.379, "polar_along_c": 0.243, "antipolar_along_c": 0.26}, "mean_stress_in_the_plane_GPa": -7.9}, "gap_eV": {"r²SCAN+rVV10": 4.31, "HSE06": 5.44}}, "uniform_reversal": {"by the tetragonal structure": {"motion": "The threefold oxygens go back through their fluorite sites, and the same layers end polar.", "barrier_meV_per_formula_unit": {"r²SCAN+rVV10": 3.8, "PBEsol": 4.9, "LDA": 6.6, "HSE06": 0.9}, "HSE06_along_the_band": {"about": "The r²SCAN+rVV10 top is image 2, where the start is 0. HSE06 was run on each inner image whose r²SCAN+rVV10 energy over the start is positive and exceeds 80% of HSE06's at that top, and its highest counts as its top. Its own path wasn't relaxed.", "energy_by_image_meV_per_formula_unit": {"1": -0.1, "2": 0.9, "10": -1.1}}, "polarisation_uC_per_cm2": {"r²SCAN+rVV10": 45.5, "PBEsol": 47.2, "LDA": 50.7}, "steepest_slope_as_a_field_there_and_back_MV_per_cm": {"r²SCAN+rVV10": [11.2, 11.8], "PBEsol": [9.7, 10.6], "LDA": [11.8, 13.7]}, "reversed_state's_energy_meV_per_formula_unit": {"r²SCAN+rVV10": -2.6, "PBEsol": -3.3, "LDA": -4.0}, "r²SCAN+rVV10": {"tetragonal_minimum": "yes", "note": "A structure on the way lies below both polar states, so they're only metastable against it.", "polarisation_normal_to_the_film_uC_per_cm2": 27.3, "anions'_mean_travel_against_the_cations_A": 0.481, "effective_charge_of_an_anion_over_that_travel_e": -1.95, "images": {"charge_switched_uC_per_cm2": [0.0, 6.7, 12.7, 20.7, 28.9, 37.2, 45.7, 54.1, 62.9, 71.2, 78.9, 84.9, 90.9], "energy_meV_per_formula_unit": [0.0, 2.5, 4.0, -1.3, -17.2, -36.5, -45.4, -36.5, -16.8, -2.9, 0.7, -0.7, -2.6], "largest_force_left_eV_per_A": 0.04}}, "top": {"r²SCAN+rVV10": {"a_b_c_A": [5.274, 5.022, 5.052], "angles_deg": [88.1, 88.1, 88.2], "volume_per_cation_site_A3": 33.4, "by_element": {"Ge": {"coordination": 4.6, "bond_A": 1.848, "bader_charge_e": 2.53}, "Zr": {"coordination": 6.3, "bond_A": 2.118, "bader_charge_e": 2.69}, "O": {"coordination": 3.1, "bond_A": 2.095, "bader_charge_e": -1.34}}, "mean_anion_shifts_from_fluorite_A": {"tetragonal_along_a": 0.362, "polar_along_c": 0.174, "antipolar_along_c": 0.181}, "mean_stress_in_the_plane_GPa": -6.5}, "gap_eV": {"r²SCAN+rVV10": 4.43, "HSE06": 5.55}}}, "with the layers changing roles": {"motion": "The spacer layers turn polar as the polar ones turn into spacers. Halfway is the Pbcn structure, or the tetragonal one where the antipolar shift vanishes.", "barrier_meV_per_formula_unit": {"r²SCAN+rVV10": 6.1, "r²SCAN": 3.9, "PBEsol": 7.6, "LDA": 8.4, "HSE06": 4.3}, "polarisation_uC_per_cm2": {"r²SCAN+rVV10": 45.8, "r²SCAN": 41.8, "PBEsol": 47.6, "LDA": 51.8}, "steepest_slope_as_a_field_there_and_back_MV_per_cm": {"r²SCAN+rVV10": [7.3, 7.9], "r²SCAN": [6.8, 6.9], "PBEsol": [6.8, 7.0], "LDA": [9.1, 9.1]}, "reversed_state's_energy_meV_per_formula_unit": {"r²SCAN+rVV10": 0.0, "r²SCAN": 0.0, "PBEsol": 0.0, "LDA": 0.0}, "antipolar_shift_near_halfway_A": {"r²SCAN+rVV10": 0.02, "r²SCAN": 0.01, "PBEsol": 0.02, "LDA": 0.02}, "r²SCAN+rVV10": {"note": "A structure on the way lies below both polar states, so they're only metastable against it.", "polarisation_normal_to_the_film_uC_per_cm2": 27.5, "anions'_mean_travel_against_the_cations_A": 0.486, "effective_charge_of_an_anion_over_that_travel_e": -1.95, "images": {"charge_switched_uC_per_cm2": [0.0, 4.8, 9.5, 14.0, 18.6, 23.1, 27.8, 32.9, 37.8, 42.3, 48.4, 53.0, 58.4, 63.7, 68.5, 73.0, 77.5, 82.1, 86.9, 91.6], "energy_meV_per_formula_unit": [0.0, 1.3, 3.7, 5.8, 6.3, 4.6, -0.4, -8.0, -16.0, -21.3, -21.4, -16.0, -7.9, -0.4, 4.5, 6.3, 5.7, 3.7, 1.3, 0.0], "largest_force_left_eV_per_A": 0.08}}, "top": {"r²SCAN+rVV10": {"a_b_c_A": [5.274, 5.029, 5.053], "angles_deg": [88.0, 88.1, 88.1], "volume_per_cation_site_A3": 33.45, "by_element": {"Ge": {"coordination": 4.7, "bond_A": 1.857, "bader_charge_e": 2.52}, "Zr": {"coordination": 6.2, "bond_A": 2.117, "bader_charge_e": 2.69}, "O": {"coordination": 3.0, "bond_A": 2.094, "bader_charge_e": -1.34}}, "mean_anion_shifts_from_fluorite_A": {"tetragonal_along_a": 0.352, "polar_along_c": 0.141, "antipolar_along_c": 0.148}, "mean_stress_in_the_plane_GPa": -5.8}, "gap_eV": {"r²SCAN+rVV10": 4.49, "HSE06": 5.62}}}, "across the cation planes": {"motion": "The threefold oxygens go on through a plane of cations, by the Pbcm structure. That moves charge the opposite way to the other two routes.", "barrier_meV_per_formula_unit": {"r²SCAN+rVV10": 115.3, "r²SCAN": 134.1, "PBEsol": 117.5, "LDA": 108.6, "HSE06": 156.4}, "polarisation_uC_per_cm2": {"r²SCAN+rVV10": 74.7, "r²SCAN": 77.3, "PBEsol": 74.0, "LDA": 72.9}, "steepest_slope_as_a_field_there_and_back_MV_per_cm": {"r²SCAN+rVV10": [15.3, 15.7], "r²SCAN": [16.6, 17.6], "PBEsol": [14.6, 15.2], "LDA": [14.6, 14.3]}, "reversed_state's_energy_meV_per_formula_unit": {"r²SCAN+rVV10": -11.6, "r²SCAN": -9.4, "PBEsol": -11.0, "LDA": -12.5}, "r²SCAN+rVV10": {"polarisation_normal_to_the_film_uC_per_cm2": 44.8, "anions'_mean_travel_against_the_cations_A": 0.76, "effective_charge_of_an_anion_over_that_travel_e": -2.03, "images": {"charge_switched_uC_per_cm2": [0.0, 8.6, 18.9, 33.7, 52.7, 76.2, 94.2, 112.7, 128.7, 140.9, 149.4], "energy_meV_per_formula_unit": [0.0, 5.0, 27.0, 67.5, 96.2, 115.4, 101.3, 67.7, 29.6, -3.8, -11.6], "largest_force_left_eV_per_A": 0.04}}, "top": {"r²SCAN+rVV10": {"a_b_c_A": [5.244, 4.966, 4.979], "angles_deg": [89.6, 89.2, 89.1], "volume_per_cation_site_A3": 32.41, "by_element": {"Ge": {"coordination": 5.2, "bond_A": 1.911, "bader_charge_e": 2.49}, "Zr": {"coordination": 6.2, "bond_A": 2.124, "bader_charge_e": 2.67}, "O": {"coordination": 3.0, "bond_A": 2.093, "bader_charge_e": -1.33}}, "mean_anion_shifts_from_fluorite_A": {"tetragonal_along_a": 0.372, "polar_along_c": 0.625, "antipolar_along_c": 0.619}, "mean_stress_in_the_plane_GPa": -3.3}, "gap_eV": {"r²SCAN+rVV10": 4.11, "HSE06": 5.24}}}}, "easiest_uniform_route": {"r²SCAN+rVV10": "by the tetragonal structure", "PBEsol": "by the tetragonal structure", "LDA": "by the tetragonal structure or with the layers changing roles (within 2 meV)", "HSE06": "by the tetragonal structure"}, "lowest_free_path_found": {"search": "PET-MAD relaxed 14 paths, towards 3 reversed states. The one that was kept, by its r²SCAN+rVV10 top, began as the route with the layers changing roles, taken as a moving front. It has 1 high summit in PET-MAD, of which r²SCAN+rVV10 refined 1.", "barrier_meV_per_formula_unit": {"r²SCAN+rVV10": 0.4, "r²SCAN": 0.1, "PBEsol": 0.5, "LDA": 1.2}, "note": "Its rows of oxygen are in step at its top, as at a saddle of uniform reversal, though a single atom can lead the motion there. That top is lower than the bands above found.", "PET-MAD": {"deepest_well_on_the_way_under_both_polar_states_meV_per_formula_unit": 45}, "r²SCAN+rVV10": {"barrier_eV_per_cell": 0.01, "rows_of_oxygen_at_the_top": {"under a fifth of the way": 0, "on their way": 0, "over four fifths of the way": 16}}, "top": {"r²SCAN+rVV10": {"a_b_c_A": [5.269, 5.006, 5.042], "angles_deg": [88.4, 88.3, 88.4], "volume_per_cation_site_A3": 33.21, "by_element": {"Ge": {"coordination": 5.1, "bond_A": 1.883, "bader_charge_e": 2.54}, "Zr": {"coordination": 6.5, "bond_A": 2.121, "bader_charge_e": 2.69}, "O": {"coordination": 3.2, "bond_A": 2.101, "bader_charge_e": -1.34}}, "mean_anion_shifts_from_fluorite_A": {"tetragonal_along_a": 0.377, "polar_along_c": -0.224, "antipolar_along_c": 0.244}, "mean_stress_in_the_plane_GPa": -7.5}, "gap_eV": {"r²SCAN+rVV10": 4.35, "HSE06": 5.48}}}, "changes": {"from": "ZrO2 with Ge on 6.25% of the cation sites, as a (111) film at 0% biaxial strain", "the barrier to uniform reversal by the tetragonal structure, in meV per formula unit": {"r²SCAN+rVV10": -15.4, "PBEsol": -15.9, "LDA": -14.0, "HSE06": -16.4, "methods_agree_on_the_sign": "yes among these, but there is no value in r²SCAN"}, "the barrier to uniform reversal with the layers changing roles, in meV per formula unit": {"r²SCAN+rVV10": -9.8, "r²SCAN": -11.2, "PBEsol": -10.6, "HSE06": -12.1, "methods_agree_on_the_sign": "yes"}, "the barrier to uniform reversal across the cation planes, in meV per formula unit": {"r²SCAN+rVV10": -35.3, "r²SCAN": -34.1, "PBEsol": -31.6, "LDA": -33.8, "HSE06": -34.2, "methods_agree_on_the_sign": "yes"}, "the barrier on the lowest free path found, in meV per formula unit": {"r²SCAN+rVV10": -5.8, "r²SCAN": -5.8, "PBEsol": -8.7, "LDA": -5.9, "methods_agree_on_the_sign": "yes", "note": "The other case's record lists a doubt on this. The two paths differ in kind, as only one has its rows in step at its top."}, "the polarisation that reverses by the tetragonal structure, in μC/cm²": {"r²SCAN+rVV10": 1.9, "PBEsol": 2.0, "LDA": 2.6, "methods_agree_on_the_sign": "yes among these, but there is no value in r²SCAN"}, "the polarisation that reverses across the cation planes, in μC/cm²": {"r²SCAN+rVV10": -2.3, "r²SCAN": -1.8, "PBEsol": -1.9, "LDA": -2.3, "methods_agree_on_the_sign": "yes"}}, "r²SCAN+rVV10_structure_at_the_top_by_the_tetragonal_structure": {"cell_A": [[10.546, 0.158, 0.168], [0.166, 10.041, 0.168], [0.166, 0.158, 10.102]], "fractional_positions": {"Ge": "0.0208 0.9856 0.0041; 0.2364 0.5088 0.2742", "Zr": "0.0135 0.0048 0.5003; 0.9913 0.2300 0.2403; 0.9795 0.2372 0.7525; 0.0116 0.4954 0.0044; 0.0037 0.4960 0.5074; 0.9922 0.7403 0.2564; 0.9881 0.7479 0.7554; 0.2493 0.0131 0.2567; 0.2363 0.0095 0.7630; 0.2626 0.2692 0.0314; 0.2634 0.2439 0.5085; 0.2345 0.5097 0.7530; 0.2622 0.7425 0.0088; 0.2574 0.7424 0.5008; 0.4968 0.0037 0.0059; 0.5098 0.0048 0.5027; 0.4987 0.2539 0.2578; 0.4794 0.2468 0.7549; 0.5149 0.5116 0.9979; 0.5147 0.5027 0.5022; 0.4926 0.7450 0.2482; 0.4788 0.7436 0.7439; 0.7410 0.0048 0.2489; 0.7290 0.0106 0.7545; 0.7589 0.2481 0.0022; 0.7662 0.2400 0.4985; 0.7461 0.5084 0.2510; 0.7398 0.5138 0.7505; 0.7652 0.7528 0.0048; 0.7650 0.7470 0.5058", "O": "0.1486 0.1313 0.1316; 0.1151 0.1432 0.3837; 0.1385 0.1438 0.6378; 0.0754 0.1124 0.8861; 0.0917 0.3797 0.1568; 0.1813 0.4070 0.4141; 0.0753 0.4008 0.6714; 0.1705 0.3942 0.9112; 0.1628 0.6195 0.1498; 0.1060 0.6364 0.3897; 0.1361 0.6445 0.6364; 0.1058 0.6401 0.8921; 0.0800 0.8870 0.1454; 0.1692 0.8939 0.4004; 0.0759 0.9019 0.6619; 0.1661 0.8914 0.9130; 0.3977 0.1351 0.1372; 0.3629 0.1108 0.3846; 0.3883 0.1117 0.6356; 0.3367 0.1253 0.8908; 0.3329 0.3861 0.1832; 0.4315 0.3442 0.4283; 0.3234 0.3541 0.6662; 0.4224 0.3579 0.9232; 0.4110 0.6388 0.1103; 0.3510 0.6071 0.3596; 0.3857 0.6128 0.6176; 0.3551 0.6154 0.8717; 0.3369 0.8705 0.1526; 0.4226 0.8462 0.4175; 0.3193 0.8528 0.6612; 0.4145 0.8604 0.9040; 0.6462 0.1426 0.1326; 0.6139 0.1392 0.3810; 0.6352 0.1458 0.6291; 0.5893 0.1383 0.8837; 0.5878 0.4029 0.1609; 0.6753 0.3962 0.4097; 0.5747 0.4059 0.6714; 0.6747 0.4037 0.9105; 0.6509 0.6397 0.1260; 0.6095 0.6372 0.3748; 0.6368 0.6407 0.6232; 0.6074 0.6472 0.8730; 0.5790 0.9055 0.1690; 0.6734 0.9013 0.4176; 0.5732 0.9022 0.6678; 0.6672 0.9051 0.9227; 0.9045 0.0921 0.1072; 0.8637 0.1079 0.3681; 0.8877 0.1103 0.6216; 0.8308 0.1357 0.8589; 0.8366 0.3455 0.1630; 0.9312 0.3450 0.4088; 0.8292 0.3595 0.6520; 0.9221 0.3555 0.9116; 0.9037 0.6079 0.1348; 0.8580 0.6094 0.3830; 0.8914 0.6168 0.6325; 0.8581 0.6197 0.8814; 0.8247 0.8385 0.1785; 0.9270 0.8493 0.4203; 0.8224 0.8498 0.6742; 0.9228 0.8704 0.9228"}}, "notes_on_the_results": {"doubts": ["In r²SCAN, the reversed state of the route by the tetragonal structure relaxed to a structure nearer to the tetragonal phase. It ended 0.20 Å rms from the pure tetragonal phase, with 0 atoms over 0.7 Å from its sites, and 4% of the way to the monoclinic phase.", "In r²SCAN+rVV10 the band by the tetragonal structure passes through a structure 43 meV per formula unit below both polar states. The barrier that is given counts from the start, and the climb out of that structure is larger.", "In r²SCAN+rVV10 the band with the layers changing roles passes through a structure 21 meV per formula unit below both polar states. The barrier that is given counts from the start, and the climb out of that structure is larger.", "The free path reaches the same state as the route with the layers changing roles over a lower top whose rows are also in step, so that band's barrier may be only an upper bound. The rest of the free path needn't be uniform, though.", "In PET-MAD the free path passes through a structure 45 meV per formula unit below both polar states. The barrier that is given counts from the start, and the climb out of that structure is larger.", "The structure found as the free path's top lies no higher than an end of its path in HSE06 (-0.7 meV per formula unit), so it's no top there, and isn't given as a barrier."]}, "run_times": ["tighter r²SCAN+rVV10 relaxations of the phases in our DFT code, 6 runs (96 atoms): 83 to 191 s each on 8 vCPUs (AMD EPYC 9755, Intel Xeon).", "one route's r²SCAN+rVV10 relaxations and elastic bands in our DFT code, with starts and steps from PET-MAD, 3 runs (96 atoms): 1,275 to 3,016 s each on 8 vCPUs (Intel Xeon).", "a search for paths with PET-MAD, and its r²SCAN+rVV10 saddles in our DFT code, 2 runs (96 atoms): 794 to 839 s each on 16 vCPUs (AMD EPYC).", "r²SCAN+rVV10 single points in our DFT code, with a search for lower electronic states and Bader charges (96 atoms): 1,400 s on 8 vCPUs (Intel Xeon).", "the phases, bands and saddle relaxed again in r²SCAN, in our DFT code, with steps from PET-MAD (96 atoms): 1,558 s on 8 vCPUs (Intel Xeon).", "tighter r²SCAN relaxations of the phases in our DFT code (96 atoms): 372 s on 8 vCPUs (Intel Xeon).", "r²SCAN single points in our DFT code, with a search for lower electronic states (96 atoms): 977 s on 8 vCPUs (Intel Xeon).", "the phases, bands and saddle relaxed again in PBEsol, in our DFT code, with steps from PET-MAD (96 atoms): 1,027 s on 8 vCPUs (Intel Xeon).", "tighter PBEsol relaxations of the phases in our DFT code (96 atoms): 422 s on 8 vCPUs (Intel Xeon).", "PBEsol single points in our DFT code, with a search for lower electronic states (96 atoms): 143 s on 8 vCPUs (Intel Xeon).", "the phases, bands and saddle relaxed again in LDA, in our DFT code, with steps from PET-MAD (96 atoms): 1,123 s on 8 vCPUs (Intel Xeon).", "tighter LDA relaxations of the phases in our DFT code (96 atoms): 125 s on 8 vCPUs (Intel Xeon).", "LDA single points in our DFT code, with a search for lower electronic states (96 atoms): 217 s on 8 vCPUs (Intel Xeon).", "HSE06 single points in our DFT code, with a search for lower electronic states (96 atoms): 2,056 s on 16 vCPUs (Intel Xeon).", "r²SCAN+rVV10 single points in our DFT code, with a search for lower electronic states and Berry phases (96 atoms): 5,711 s on 8 vCPUs (Intel Xeon).", "r²SCAN single points in our DFT code, with a search for lower electronic states and Berry phases (96 atoms): 2,216 s on 8 vCPUs (Intel Xeon).", "PBEsol single points in our DFT code, with a search for lower electronic states and Berry phases (96 atoms): 437 s on 8 vCPUs (AMD EPYC).", "LDA single points in our DFT code, with a search for lower electronic states and Berry phases (96 atoms): 488 s on 8 vCPUs (AMD EPYC).", "HSE06 single points in our DFT code, with a search for lower electronic states (96 atoms): 24 s on one H100."]}